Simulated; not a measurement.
{"material": "amorphous SiO₂/largely crystalline HfO₂ with an oxide layer of 50% Sm and 50% V", "family": "dipole layers between amorphous silica and largely crystalline hafnia", "design": {"dopant": "Sm", "codopant": "V", "share": 50}, "added_cations_1e14_per_cm2": {"Sm": 3.63, "V": 3.63}, "method": "Learned potentials made this structure. NEP89 quenched the two films, and PET-MAD relaxed them, and then, with every mass set to 25 u, melted the middle of the stack at 5000 K, held it at 3200 K for 4.5 ps, cooled it to 1400 K in 9 ps and then to 100 K, and relaxed it. r²SCAN in our DFT code at 500 eV (PAW, Γ point, dipole correction) then relaxed it for up to 12 steps, towards 0.12 eV/Å. Atoms tagged 0 stayed where the potentials put them, and those tagged 2 moved as one body. The undoped stacks' and crystalline oxides' values were calculated beforehand in our DFT code, with the same PAW files. A threshold shift is the vacuum step of a blank, which is the same stack with a layer of HfO₂, less this stack's. The learned potential is poor for open 4f shells, so it melted Y in place of Sm, and only the DFT relaxation tells the two apart. There Sm is trivalent, with its 4f electrons held in the core, so their levels are left out of the gap.", "check_against_measurements": "This method missed its check: for six elements, differences between mean shifts were 0.32 V off, where 0.25 was allowed and predicting no change gives 0.44. That supports a large change's direction, and not its size. The other quantities are unchecked. No measured shift was compared for Sm. No measured shift was compared for V.", "limits": "There is no silicon channel, gate metal or fixed charge, and the layer was put at the interface by hand. The potentials have no explicit long-range electrostatics. PET-MAD's energies favour large dipoles more than r²SCAN's do, so it probably exaggerates differences between layers. The slab's free faces can set its gap. The melt's height is fixed by an assumed volume for each oxide, which the added thickness mostly repeats.", "note": "This is one small glass. Its step scatters from glass to glass by 0.6 to 1.2 V, depending on the layer, so only the mean of many is a prediction. A state's shares are as our DFT code divides it among the atoms, and another division would give other shares.", "caution": "Some of these results are doubtful; see the notes after them.", "zero_of_the_shifts": "The blank only adds HfO₂ to HfO₂, which should shift nothing, yet its vacuum step lies 0.26 ± 0.05 V from that of the stack with no layer, for an unknown cause. So the zero of these shifts is unsure by about that much, and those from the blank were mostly more negative than the measured ones. This layer's mean shift is negative from the blank and positive from the stack with no layer, so the calculation doesn't show which way it moves a threshold.", "threshold_shift_of_all_cells_V": {"mean": -0.241, "standard_error": 0.066, "cells": 127, "mean_from_the_stack_with_no_layer": 0.026}, "r2SCAN": {"vacuum_step_hafnia_less_silica_eV": -1.188, "slab_gap_eV": 1.558, "highest_filled_state_shares": {"Si": 0.0, "O": 0.95, "Hf": 0.05, "Sm": 0.0, "V": 0.0}, "lowest_empty_state_shares": {"Si": 0.01, "O": 0.29, "Hf": 0.01, "Sm": 0.01, "V": 0.68}, "threshold_shift_V": -0.291, "largest_force_left_eV_per_angstrom": 0.109, "dopants": {"Sm": {"effective_coordination_number": 5.1, "oxygen_bond_angstrom": 2.317, "share_of_its_oxygens_on_Si": 0.45, "share_of_its_oxygens_on_Hf": 0.55}, "V": {"effective_coordination_number": 4.0, "oxygen_bond_angstrom": 1.737, "share_of_its_oxygens_on_Si": 0.24, "share_of_its_oxygens_on_Hf": 0.53}}, "Si_O_Si_bridges": 41, "oxygens_on_one_Si": 14, "O_O_bonds": 0}, "structure_from_the_learned_potentials": {"cell_angstrom": [10.5, 10.5, 30.0], "elements": "Si O Si O O O O O O Si O O Si O O O Si O O O Si O O O Si O O O O O Si O Si Si Si Si Si Si O O O O O Si Si O O O Si O O Si O Si Si O O Si O Si O O O O Si O O O O O Si O O Hf O O O O O O O O Hf Hf O Hf O O Hf O O O O O O O O O Hf Hf Hf Hf Hf Hf Hf O Hf O O O O O Hf Hf Hf Hf O O O Hf O O O Hf O O O Hf O O O O O Hf Hf O O O O Hf O Hf O O Sm O O Sm O O O O O V O O Sm V O O O O Sm O O O V V", "tags": "001010011000010001111111000001010000111000110110110101100110010001101110211221221112112121212112221212111221111211212211222211222212122112121221111111111111111111111111", "positions_angstrom": [[4.132, 8.754, 6.071], [2.688, 8.373, 5.369], [1.975, 9.467, 13.217], [7.721, 10.191, 6.432], [6.594, 0.12, 16.591], [3.812, 10.216, 6.679], [1.936, 1.716, 6.189], [4.004, 3.085, 10.272], [1.914, 6.465, 12.726], [5.612, 3.394, 6.783], [0.353, 2.418, 8.279], [10.269, 0.332, 6.785], [8.254, 7.881, 8.606], [9.412, 3.039, 10.445], [8.756, 3.938, 8.041], [3.432, 5.638, 8.489], [9.342, 2.672, 8.872], [1.84, 1.758, 10.857], [1.196, 7.97, 17.453], [6.51, 3.431, 11.013], [1.503, 6.895, 14.256], [5.014, 7.137, 12.845], [8.18, 2.216, 12.611], [1.255, 6.556, 10.128], [0.407, 1.832, 6.741], [3.043, 1.366, 8.459], [9.001, 9.326, 8.589], [4.945, 4.82, 6.359], [0.233, 7.231, 5.69], [3.548, 9.306, 13.532], [9.237, 6.753, 6.129], [3.362, 7.532, 10.409], [8.638, 3.799, 6.414], [2.546, 6.866, 9.114], [3.883, 5.871, 6.934], [1.753, 7.31, 6.216], [1.976, 7.337, 11.358], [6.73, 2.118, 11.895], [5.551, 9.222, 9.709], [9.83, 2.774, 5.914], [2.514, 5.866, 6.039], [5.71, 3.415, 8.387], [9.108, 4.634, 12.721], [1.638, 1.897, 12.448], [7.04, 8.724, 6.213], [5.326, 5.436, 10.133], [1.516, 0.495, 13.252], [8.46, 1.379, 8.395], [5.378, 3.894, 9.905], [0.281, 2.712, 12.705], [4.424, 7.41, 6.959], [8.182, 10.436, 16.945], [5.634, 8.903, 5.409], [5.037, 8.67, 13.453], [9.382, 3.137, 12.046], [9.16, 6.843, 7.752], [8.917, 5.226, 5.701], [3.249, 1.682, 10.031], [7.931, 7.354, 10.063], [3.354, 1.25, 6.89], [6.888, 8.104, 7.734], [1.561, 8.846, 11.766], [7.098, 3.296, 6.118], [4.581, 2.198, 6.379], [8.854, 0.055, 7.545], [4.041, 0.53, 10.868], [8.276, 8.812, 16.726], [1.863, 7.658, 7.836], [9.189, 1.012, 16.346], [5.8, 9.499, 12.297], [5.485, 10.279, 10.848], [8.114, 7.74, 5.466], [9.154, 1.549, 24.577], [3.925, 3.108, 20.486], [3.111, 5.626, 18.363], [6.345, 1.547, 24.627], [9.155, 5.051, 24.574], [7.241, 7.094, 18.449], [1.415, 3.298, 22.815], [3.91, 8.548, 24.578], [7.847, 8.699, 21.003], [0.318, 4.363, 20.405], [9.028, 2.877, 17.185], [10.449, 10.296, 24.203], [9.412, 3.909, 15.446], [9.021, 3.567, 20.391], [3.905, 1.554, 24.573], [1.23, 8.507, 14.306], [7.782, 1.548, 23.104], [5.169, 6.653, 16.775], [3.946, 6.797, 22.618], [5.626, 9.725, 18.723], [9.161, 8.55, 24.577], [7.848, 5.146, 20.975], [0.443, 5.249, 17.879], [3.902, 5.051, 24.578], [6.344, 5.047, 24.628], [3.94, 3.305, 22.618], [3.047, 7.185, 17.157], [5.199, 6.798, 24.204], [6.035, 8.628, 17.052], [2.534, 5.049, 23.102], [1.479, 1.538, 19.144], [6.914, 6.979, 20.459], [3.676, 6.726, 20.422], [6.665, 3.298, 22.814], [10.452, 6.798, 24.199], [10.095, 2.359, 18.824], [8.452, 4.428, 18.526], [5.378, 5.753, 19.936], [0.443, 0.045, 20.101], [9.191, 3.297, 22.62], [1.368, 8.74, 19.376], [6.136, 1.309, 18.57], [7.782, 5.048, 23.103], [4.28, 9.826, 20.334], [9.194, 10.297, 22.62], [1.095, 5.049, 24.625], [9.831, 8.482, 19.322], [8.988, 10.238, 20.4], [1.095, 1.547, 24.631], [6.351, 8.55, 24.629], [6.668, 10.297, 22.812], [5.194, 3.298, 24.201], [3.563, 8.085, 18.881], [5.742, 8.404, 14.889], [6.67, 6.8, 22.817], [5.202, 10.296, 24.202], [1.418, 10.299, 22.815], [3.945, 10.295, 22.621], [1.457, 6.696, 19.897], [9.195, 6.8, 22.617], [2.774, 6.491, 15.18], [2.537, 8.549, 23.104], [2.531, 1.549, 23.104], [2.401, 3.33, 19.034], [1.734, 1.059, 17.004], [1.421, 6.8, 22.81], [2.583, 1.629, 20.92], [10.445, 3.297, 24.204], [2.732, 10.375, 18.868], [7.787, 8.548, 23.105], [1.102, 8.547, 24.627], [2.623, 8.649, 21.035], [9.499, 7.174, 17.741], [7.645, 5.8, 14.823], [4.734, 3.864, 14.9], [6.248, 4.857, 18.105], [2.959, 4.89, 20.991], [4.338, 1.489, 17.629], [6.66, 0.89, 10.874], [5.129, 1.148, 20.387], [8.112, 0.284, 18.591], [1.428, 5.046, 19.213], [8.224, 1.65, 20.854], [5.614, 1.961, 13.096], [5.275, 6.037, 14.675], [4.288, 2.435, 14.13], [3.834, 1.187, 15.163], [2.876, 2.733, 13.132], [3.876, 9.254, 16.619], [5.51, 3.231, 19.245], [5.898, 7.332, 10.665], [0.038, 6.256, 14.678], [7.084, 2.702, 17.283], [5.261, 8.134, 20.853], [9.142, 5.173, 14.382], [3.301, 0.428, 16.869]]}, "structure_after_r2SCAN": {"cell_angstrom": [10.5, 10.5, 30.0], "elements": "Si O Si O O O O O O Si O O Si O O O Si O O O Si O O O Si O O O O O Si O Si Si Si Si Si Si O O O O O Si Si O O O Si O O Si O Si Si O O Si O Si O O O O Si O O O O O Si O O Hf O O O O O O O O Hf Hf O Hf O O Hf O O O O O O O O O Hf Hf Hf Hf Hf Hf Hf O Hf O O O O O Hf Hf Hf Hf O O O Hf O O O Hf O O O Hf O O O O O Hf Hf O O O O Hf O Hf O O Sm O O Sm O O O O O V O O Sm V O O O O Sm O O O V V", "tags": "001010011000010001111111000001010000111000110110110101100110010001101110211221221112112121212112221212111221111211212211222211222212122112121221111111111111111111111111", "positions_angstrom": [[4.132, 8.754, 6.071], [2.688, 8.373, 5.369], [1.86, 9.516, 13.153], [7.721, 10.191, 6.432], [6.498, 0.121, 16.552], [3.812, 10.216, 6.679], [1.936, 1.716, 6.189], [3.88, 3.23, 10.185], [1.795, 6.505, 12.693], [5.612, 3.394, 6.783], [0.353, 2.418, 8.279], [10.269, 0.332, 6.785], [8.254, 7.881, 8.606], [9.361, 3.043, 10.441], [8.756, 3.938, 8.041], [3.432, 5.638, 8.489], [9.342, 2.672, 8.872], [1.791, 1.8, 10.83], [1.095, 7.931, 17.384], [6.344, 3.443, 11.078], [1.397, 6.949, 14.22], [4.841, 7.217, 12.776], [8.142, 2.334, 12.656], [1.245, 6.519, 10.096], [0.407, 1.832, 6.741], [3.043, 1.366, 8.459], [9.001, 9.326, 8.589], [4.945, 4.82, 6.359], [0.233, 7.231, 5.69], [3.441, 9.402, 13.445], [9.237, 6.753, 6.129], [3.302, 7.595, 10.395], [8.638, 3.799, 6.414], [2.546, 6.866, 9.114], [3.883, 5.871, 6.934], [1.753, 7.31, 6.216], [1.893, 7.366, 11.321], [6.693, 2.153, 11.955], [5.514, 9.4, 9.615], [9.83, 2.774, 5.914], [2.514, 5.866, 6.039], [5.71, 3.415, 8.387], [9.071, 4.739, 12.636], [1.583, 1.949, 12.421], [7.04, 8.724, 6.213], [5.374, 5.483, 10.034], [1.38, 0.538, 13.187], [8.46, 1.379, 8.395], [5.323, 3.934, 9.877], [0.261, 2.822, 12.688], [4.424, 7.41, 6.959], [8.094, 10.409, 16.868], [5.634, 8.903, 5.409], [4.916, 8.742, 13.395], [9.349, 3.21, 12.034], [9.16, 6.843, 7.752], [8.917, 5.226, 5.701], [3.202, 1.778, 10.01], [7.961, 7.384, 10.074], [3.354, 1.25, 6.89], [6.888, 8.104, 7.734], [1.458, 8.873, 11.707], [7.098, 3.296, 6.118], [4.581, 2.198, 6.379], [8.854, 0.055, 7.545], [4.073, 0.715, 10.881], [8.153, 8.782, 16.658], [1.863, 7.658, 7.836], [9.096, 0.994, 16.275], [5.707, 9.531, 12.227], [5.471, 10.396, 10.811], [8.114, 7.74, 5.466], [9.033, 1.51, 24.497], [3.833, 3.054, 20.43], [3.126, 5.561, 18.315], [6.224, 1.508, 24.547], [9.034, 5.012, 24.495], [7.065, 7.096, 18.397], [1.294, 3.259, 22.736], [3.789, 8.509, 24.498], [7.721, 8.669, 20.927], [0.222, 4.292, 20.287], [8.955, 2.866, 17.085], [10.328, 10.257, 24.124], [9.336, 3.915, 15.325], [8.904, 3.547, 20.296], [3.784, 1.515, 24.493], [1.146, 8.559, 14.262], [7.661, 1.51, 23.024], [5.036, 6.706, 16.688], [3.825, 6.758, 22.538], [5.514, 9.7, 18.676], [9.04, 8.511, 24.498], [7.746, 5.104, 20.878], [0.496, 5.114, 17.75], [3.781, 5.013, 24.499], [6.223, 5.008, 24.548], [3.819, 3.266, 22.538], [2.947, 7.131, 17.131], [5.078, 6.759, 24.124], [5.955, 8.63, 17.009], [2.412, 5.01, 23.022], [1.352, 1.508, 19.076], [6.793, 6.949, 20.402], [3.571, 6.678, 20.354], [6.544, 3.26, 22.735], [10.331, 6.759, 24.12], [9.972, 2.334, 18.733], [8.435, 4.517, 18.363], [5.274, 5.693, 19.941], [0.328, 0.001, 19.993], [9.07, 3.258, 22.541], [1.246, 8.696, 19.29], [6.077, 1.27, 18.564], [7.661, 5.01, 23.024], [4.163, 9.786, 20.284], [9.073, 10.258, 22.54], [0.974, 5.01, 24.545], [9.724, 8.394, 19.298], [8.884, 10.184, 20.331], [0.974, 1.508, 24.551], [6.23, 8.511, 24.55], [6.547, 10.258, 22.732], [5.073, 3.26, 24.122], [3.45, 8.053, 18.823], [5.62, 8.468, 14.822], [6.549, 6.761, 22.737], [5.081, 10.258, 24.122], [1.297, 10.26, 22.736], [3.824, 10.256, 22.541], [1.373, 6.625, 19.769], [9.074, 6.761, 22.538], [2.662, 6.502, 15.128], [2.416, 8.511, 23.024], [2.41, 1.51, 23.025], [2.356, 3.269, 18.941], [1.63, 1.057, 16.971], [1.3, 6.761, 22.73], [2.448, 1.598, 20.848], [10.324, 3.258, 24.124], [2.629, 10.35, 18.806], [7.665, 8.51, 23.025], [0.98, 8.508, 24.547], [2.488, 8.61, 20.954], [9.382, 7.005, 17.675], [7.58, 5.831, 14.766], [4.644, 3.784, 14.99], [6.085, 4.836, 17.981], [2.825, 4.839, 20.908], [4.267, 1.458, 17.596], [6.721, 0.919, 10.935], [4.99, 1.111, 20.338], [8.035, 0.214, 18.521], [1.397, 4.954, 19.139], [8.088, 1.619, 20.741], [5.605, 1.929, 13.168], [5.127, 6.022, 14.578], [4.227, 2.386, 14.152], [3.732, 1.146, 15.145], [2.857, 2.729, 13.108], [3.734, 9.245, 16.576], [5.452, 3.185, 19.247], [5.86, 7.452, 10.614], [-0.056, 6.306, 14.679], [7.034, 2.668, 17.285], [5.141, 8.101, 20.798], [9.074, 5.219, 14.316], [3.196, 0.396, 16.884]]}, "notes_on_the_results": {"known_limit": "Where our DFT code holds a lanthanide's 4f shell in the core, it uses pslibrary's PAW files with an added f projector. That projector was set by agreement with VASP, so a repeat in VASP isn't wholly independent. "}, "run_times": ["melt and quench of 2 cells with the learned potential PET-MAD, 64 runs (168 atoms): 2,203 to 5,305 s each on 4 vCPUs (AMD EPYC, Intel Xeon).", "r²SCAN relaxation in our DFT code, 128 runs (168 atoms): 153 to 782 s each on 16 vCPUs (AMD EPYC, Intel Xeon).", "HSE06 single point in our DFT code, 4 runs (168 atoms): 536 to 917 s each on 16 vCPUs (AMD EPYC)."]}